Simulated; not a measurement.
{"formula": "Ti4V2O9", "space_group": "Cc", "property": "refractive index and optical absorption", "method": {"name": "r²SCAN+U by independent particles, moved to HSE06's gap, without excitons, local fields, phonons or spin–orbit coupling", "program": "dft", "known_error": "We have no test on magnets, and in our tests on 54 other crystals with direct gaps over 1.2 eV, it missed the refractive index measured below the gap by 3% on average."}, "notes": ["In a magnet one shift for all transitions is crude, and those within an ion's own shell, which colour many such crystals, are missing.", "HSE06 can hold up moments and open a false gap in a compound that is really a metal, as many with one d electron or a mixed valence are.", "The onsets share the error of HSE06's gap. In our tests on seven magnetic oxides of Ti or V, HSE06's gap was 0.9 to 2.2 eV wider than the measured one.", "Coordinates of k are in the reciprocal axes of the conventional cell.", "The remaining notes are on the crystal's structure and ground state.", "In our tests on oxides, the gap in r²SCAN with a U missed measured ones by 0.5 eV on average, and was about as often too wide as too narrow.", "r²SCAN+U can choose the wrong magnetic order, or give one to a crystal that really has none.", "With a U, an order of the d orbitals can distort a crystal far more than it really does."], "structure": {"cell": {"a": 8.86, "b": 5.098, "c": 14.025, "beta": 90.98}, "sites": [["Ti", "4a", 0, 0.0045, 0], ["Ti", "4a", 0.0039, 0.0069, 0.2951], ["Ti", "4a", 0.3261, 0.0074, 0.3359], ["Ti", "4a", 0.3342, 0.0132, 0.134], ["V", "4a", 0.1634, 0.4968, 0.4678], ["V", "4a", 0.1641, 0.491, 0.6609], ["O", "4a", 0.006, 0.3355, 0.0632], ["O", "4a", 0.1443, 0.1425, 0.8996], ["O", "4a", 0.1612, 0.1742, 0.5638], ["O", "4a", 0.1708, 0.1489, 0.232], ["O", "4a", 0.3285, 0.3503, 0.0659], ["O", "4a", 0.34, 0.2918, 0.7347], ["O", "4a", 0.3483, 0.3427, 0.3963], ["O", "4a", 0.4848, 0.1752, 0.236], ["O", "4a", 0.4918, 0.2101, 0.898]], "relaxed_in": "r²SCAN+U (U = 1.4 eV on Ti and 1 eV on V)", "starting_structure": "a calculated one from the Alexandria database"}, "values": {"refractive_index_at_long_wavelengths": 2.79, "electronic_permittivity": 7.78, "refractive_index_at_589_nm": 3.54, "refractive_index_at_589_nm_by_polarisation": {"nearly perpendicular to the bc plane": 3.52, "at 6° from c": 3.43, "along b": 3.7}, "birefringence_at_long_wavelengths": 0.237, "birefringence_at_589_nm": 0.267, "abbe_number": null, "onset_of_direct_absorption_at_1_per_μm_eV": 1.62, "onset_above_band_gap_eV": 0.1, "onset_of_direct_absorption_at_10_per_μm_eV": 1.69, "direct_absorption_at_589_nm_per_μm": 33, "efficiency_of_an_ideal_solar_cell_0.5_μm_thick_by_direct_absorption_percent": 27.9}, "ground_state": {"method": "r²SCAN+U", "program": "dft", "energy_above_hull_meV_per_atom": 10, "magnetic_order": "ferrimagnetic"}, "notes_on_the_results": {"notes": ["Every transition is moved up by 0.69 eV, which makes the least direct gap 1.62 eV, as in HSE06. The band gap in HSE06 is 1.53 eV, and without phonons nothing is absorbed between the two.", "The transition across r²SCAN+U's least direct gap, at a point near k = (0.41, 0.39, −0.41), is weak: its Kane energy 2|p|²/m is 0.08 eV, as a mean over polarisations. No transition at that point up to 3.0 eV higher has a mean Kane energy of 1 eV. But absorption is strong just above that gap, so the transition across the least direct gap doesn't describe the edge.", "The polarisations' onsets lie close together: their spread, from where one reaches 1 per μm to where all do, is 0.02 eV.", "Up to 9 eV, the mean ε₂, smoothed, has peaks of 11 at 2.2 eV, 1.8 at 3.5 eV, 2.2 at 4.5 eV and 4.8 at 5.7 eV.", "Light of 589 nm lies above the direct gap, so the index there is the real part of a complex one, which we haven't tested and which can change fast with the wavelength. The mean index doesn't rise from 656 nm to 486, where it is 3.53 and 1.86, so it has no Abbe number.", "Sunlight (AM1.5G) offers 28.1 mA/cm² above the band gap of 1.53 eV, of which a film 500 nm thick on a mirror, with no reflection at its front, absorbs 24.8 by direct transitions. With only the radiative loss of a perfect absorber with that gap, a film's efficiency would be 27.9%.", "The remaining notes are on the crystal's structure and ground state.", "The crystal's relaxation began in space group P-3c1 with 30 atoms in the primitive cell, and didn't keep that symmetry."]}, "run_times": {"this_property": ["HSE06 single point with band energies (30 atoms, 30 k-points, bands at 5 k-points, spin-polarised): 16 min on 16 vCPUs (AMD EPYC).", "r²SCAN+U single point with independent-particle optics, 2 runs (30 atoms, 120 k-points, spin-polarised): 3.0 min (1 k-point for the optics, 97 empty bands) and 21 min (136 empty bands) on 16 vCPUs (AMD EPYC).", "Together these used 11 vCPU-hours."]}}